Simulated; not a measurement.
{"formula": "AsSeS", "space_group": "P2_1", "property": "infrared spectrum", "method": {"name": "r²SCAN+rVV10, from the harmonic vibrations at Γ and the Born charges, with the response to a field in r²SCAN", "program": "dft", "known_error": "In our tests of r²SCAN on 200 measured infrared and Raman lines of 41 crystals, half of the frequencies were within 1.6% and nine in ten within 7%, soft ones worst, but no intensity was compared with a measurement."}, "notes": ["By symmetry, the optical modes are 17A + 16B, seen in both Raman and infrared spectra.", "Only a few kinds of bond are examined in naming a mode's motion, so it may also stretch others.", "The lines are at their harmonic, transverse frequencies. Stability away from Γ wasn't calculated. Intensities are areas, averaged over directions and for a mole of the formula as it's written. A relative one has the largest as 100. Brackets give the direction of the field that is absorbed. Only the main shares of the kinetic energy are given.", "The remaining notes are on the crystal's structure and ground state.", "The gap in r²SCAN+rVV10 is typically 20 to 30% too narrow, by our tests."], "caution": "The crystal's structure or ground state is in some doubt; see the notes after the results.", "values": {"infrared_active_lines": 33, "strongest_line_cm-1": 304, "its_intensity_km_per_mol": 118, "total_intensity_km_per_mol": 370, "highest_polar_longitudinal_frequency_cm-1": 370, "lines": [{"frequency_cm-1": 30, "symmetry": "A (∥ b)", "relative_intensity": 0, "raman_active": true, "kinetic_energy": "Se 60%, As 30%"}, {"frequency_cm-1": 33, "symmetry": "A (∥ b)", "relative_intensity": 0, "raman_active": true, "kinetic_energy": "As 48%, Se 45%"}, {"frequency_cm-1": 41, "symmetry": "B (⊥ b)", "relative_intensity": 3, "raman_active": true, "kinetic_energy": "Se 66%, As 29%"}, {"frequency_cm-1": 54, "symmetry": "B (⊥ b)", "relative_intensity": 0, "raman_active": true, "kinetic_energy": "Se 54%, As 26%, S 20%"}, {"frequency_cm-1": 55, "symmetry": "A (∥ b)", "relative_intensity": 2, "raman_active": true, "kinetic_energy": "As 58%, S 34%"}, {"frequency_cm-1": 69, "symmetry": "B (⊥ b)", "relative_intensity": 1, "raman_active": true, "kinetic_energy": "Se 65%, As 22%"}, {"frequency_cm-1": 72, "symmetry": "B (⊥ b)", "relative_intensity": 0, "raman_active": true, "kinetic_energy": "As 45%, S 37%, Se 18%"}, {"frequency_cm-1": 76, "symmetry": "A (∥ b)", "relative_intensity": 0, "raman_active": true, "kinetic_energy": "Se 69%, S 22%"}, {"frequency_cm-1": 83, "symmetry": "A (∥ b)", "relative_intensity": 0, "raman_active": true, "kinetic_energy": "Se 63%, As 26%"}, {"frequency_cm-1": 92, "symmetry": "B (⊥ b)", "relative_intensity": 2, "raman_active": true, "kinetic_energy": "As 45%, Se 30%, S 24%"}, {"frequency_cm-1": 105, "symmetry": "A (∥ b)", "relative_intensity": 0, "raman_active": true, "kinetic_energy": "Se 58%, As 22%, S 19%"}, {"frequency_cm-1": 122, "symmetry": "A (∥ b)", "relative_intensity": 2, "raman_active": true, "kinetic_energy": "S 64%, Se 18%, As 18%"}, {"frequency_cm-1": 136, "symmetry": "B (⊥ b)", "relative_intensity": 2, "raman_active": true, "kinetic_energy": "Se 47%, As 28%, S 25%"}, {"frequency_cm-1": 138, "symmetry": "B (⊥ b)", "relative_intensity": 5, "raman_active": true, "kinetic_energy": "S 87%"}, {"frequency_cm-1": 150, "symmetry": "A (∥ b)", "relative_intensity": 0, "raman_active": true, "kinetic_energy": "As 62%, S 27%"}, {"frequency_cm-1": 156, "symmetry": "B (⊥ b)", "relative_intensity": 1, "raman_active": true, "kinetic_energy": "As 47%, Se 29%, S 24%"}, {"frequency_cm-1": 157, "symmetry": "A (∥ b)", "relative_intensity": 0, "raman_active": true, "kinetic_energy": "S 65%, Se 20%, As 16%"}, {"frequency_cm-1": 185, "symmetry": "A (∥ b)", "relative_intensity": 0, "raman_active": true, "kinetic_energy": "As 70%, S 21%"}, {"frequency_cm-1": 196, "symmetry": "B (⊥ b)", "relative_intensity": 2, "raman_active": true, "kinetic_energy": "As 64%, S 25%"}, {"frequency_cm-1": 229, "symmetry": "A (∥ b)", "relative_intensity": 1, "raman_active": true, "kinetic_energy": "Se 50%, As 48%"}, {"frequency_cm-1": 232, "symmetry": "B (⊥ b)", "relative_intensity": 24, "raman_active": true, "kinetic_energy": "As 55%, Se 44%"}, {"frequency_cm-1": 239, "symmetry": "B (⊥ b)", "relative_intensity": 9, "raman_active": true, "kinetic_energy": "As 51%, Se 47%"}, {"frequency_cm-1": 240, "symmetry": "A (∥ b)", "relative_intensity": 3, "raman_active": true, "kinetic_energy": "As 50%, Se 48%"}, {"frequency_cm-1": 277, "symmetry": "A (∥ b)", "relative_intensity": 1, "raman_active": true, "kinetic_energy": "Se 76%, S 16%", "motion": "stretches Se–Se"}, {"frequency_cm-1": 283, "symmetry": "B (⊥ b)", "relative_intensity": 11, "raman_active": true, "kinetic_energy": "Se 94%", "motion": "stretches Se–Se"}, {"frequency_cm-1": 296, "symmetry": "B (⊥ b)", "relative_intensity": 13, "raman_active": true, "kinetic_energy": "S 76%, As 24%", "motion": "stretches As–S"}, {"frequency_cm-1": 297, "symmetry": "A (∥ b)", "relative_intensity": 3, "raman_active": true, "kinetic_energy": "S 61%, As 22%, Se 17%"}, {"frequency_cm-1": 304, "symmetry": "A (∥ b)", "relative_intensity": 100, "raman_active": true, "kinetic_energy": "S 70%, As 26%", "motion": "stretches As–S"}, {"frequency_cm-1": 332, "symmetry": "B (⊥ b)", "relative_intensity": 2, "raman_active": true, "kinetic_energy": "S 72%, As 28%", "motion": "stretches As–S"}, {"frequency_cm-1": 346, "symmetry": "B (⊥ b)", "relative_intensity": 51, "raman_active": true, "kinetic_energy": "S 72%, As 26%", "motion": "stretches As–S"}, {"frequency_cm-1": 348, "symmetry": "A (∥ b)", "relative_intensity": 9, "raman_active": true, "kinetic_energy": "S 71%, As 28%", "motion": "stretches As–S"}, {"frequency_cm-1": 361, "symmetry": "B (⊥ b)", "relative_intensity": 35, "raman_active": true, "kinetic_energy": "S 80%, As 19%", "motion": "stretches As–S"}, {"frequency_cm-1": 363, "symmetry": "A (∥ b)", "relative_intensity": 26, "raman_active": true, "kinetic_energy": "S 80%, As 19%", "motion": "stretches As–S"}]}, "structure": {"cell": {"a": 6.556, "b": 7.584, "c": 6.626, "beta": 103.28}, "sites": [["As", "2a", 0.2211, 0, 0.3052], ["As", "2a", 0.2375, 0.5078, 0.1132], ["Se", "2a", 0.1043, 0.4035, 0.6061], ["Se", "2a", 0.3041, 0.6287, 0.7955], ["S", "2a", 0.1144, 0.0592, 0.9633], ["S", "2a", 0.3796, 0.7331, 0.324]], "relaxed_in": "r²SCAN+rVV10", "starting_structure": "a calculated one from the Alexandria database"}, "ground_state": {"method": "r²SCAN+rVV10", "program": "dft", "energy_above_hull_meV_per_atom": 82, "magnetic_order": "none"}, "notes_on_the_results": {"notes": ["The Born charges, as means over directions and each element's atoms, are 1.64 for As, −0.44 for Se and −1.20 for S. A line's dipole needn't follow from the mean Born charges, since their principal values run from 0.50 to 2.48 for As, from −1.36 to 0.12 for Se and from −2.87 to −0.22 for S.", "The remaining notes are on the crystal's structure and ground state.", "The crystal's relaxation moved far from the starting structure."]}, "run_times": {"this_property": ["r²SCAN+rVV10 finite-difference Γ-point phonons with their ground state (12 atoms, 48 k-points): 3.0 min on 16 vCPUs (AMD EPYC).", "r²SCAN DFPT permittivity and Born charges with their ground state (12 atoms, 48 k-points, further k-points of its own for the field's response): 50 s on 16 vCPUs (AMD EPYC).", "Together these used 61 vCPU-minutes."]}}